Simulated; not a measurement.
{"formula": "Ta2NiGe", "space_group": "P2_1/m", "property": "optical response and colour of a metal", "method": {"name": "r²SCAN", "program": "dft", "known_error": "In our tests on 21 metals, its reflectance near 633 nm missed the measured one by 4 percentage points in the median, but by 19 to 28 in copper, TiN and AuAl₂, and in an earlier test by 38 in VN."}, "notes": ["The spectrum is that of independent particles, without local fields or spin–orbit coupling. The free electrons' damping isn't calculated, but taken as 0.1 eV. The transitions between bands are smeared by 0.1 eV, and their lifetimes, which would smooth peaks and dips, are left out.", "A reflectance is a flat surface's at normal incidence, and the colour is that of its mirror reflection in daylight. They and ε are means over polarisations. The film is free-standing and has that mean ε, and the sunlight is AM1.5G. The sphere is far smaller than the wavelength, and a value for a range is a mean over photon energy.", "The lowest plasmon is taken as the first energy at which ε₁ rises through zero with an ε₂ under 2, or under 5 if that zero is sharp. The strongest peak of energy loss can lie far higher. Over 8 eV ε₁ often grazes zero, so the plasmon can be many eV wide, and another zero could have counted. Its energy hasn't been tested against measurement."], "values": {"unscreened_plasma_energy_of_free_electrons_eV": 3.76, "least_unscreened_plasma_energy_over_polarisations_eV": 3.24, "polarisation_of_plasmon_and_onset": "in the direction in which the crystal conducts best", "lowest_plasmon_eV": 19.22, "interband_onset_eV": null, "reflectance_percent": {"450 nm": 44, "550 nm": 47, "633 nm": 49, "650 nm": 50}, "permittivity_at_633_nm": {"ε1": 3.6, "ε2": 18}, "interband_ε2": {"0.5 eV": 56, "0.75 eV": 36, "1 eV": 29, "1.25 eV": 26, "1.5 eV": 23, "2 eV": 18, "3 eV": 14, "5 eV": 12}, "colour_CIELAB": {"L*": 75, "a*": 1, "b*": 3, "C*": 3}, "sunlight_absorbed_by_an_opaque_piece_percent": 46, "daylight_through_a_10_nm_film_percent": 26, "width_of_hyperbolic_range_eV": 0.0, "absorption_of_a_small_sphere_in_water_um2_per_um3": {"400 to 700 nm": 13, "700 to 1350 nm": 5.5}, "mean_interband_ε2_from_800_to_2500_nm": 32}, "structure": {"cell": {"a": 5.118, "b": 3.608, "c": 7.044, "beta": 110.03}, "sites": [["Ta", "2e", 0.1886, 0.25, 0.4281], ["Ta", "2e", 0.1971, 0.25, 0.9185], ["Ni", "2e", 0.6548, 0.25, 0.2913], ["Ge", "2e", 0.6474, 0.25, 0.7861]], "relaxed_in": "r²SCAN", "starting_structure": "a calculated one from the Alexandria database"}, "ground_state": {"method": "r²SCAN", "program": "dft", "energy_above_hull_meV_per_atom": 64, "magnetic_order": "none"}, "notes_on_the_results": {"notes": ["The free electrons' plasma energy is 3.76 eV (4.6 along b, 3.3 nearly perpendicular to the bc plane and 3.2 at 3° from c). The plasmon is given for light polarised in the direction in which the crystal conducts best. That polarisation's ε₁ first rises through zero at 1.28 eV, but with an ε₂ of 23 that is too damped to count as a plasmon. The lowest zero that is sharp, or has little loss, is the plasmon at 19.22 eV.", "For light polarised in the direction in which the crystal conducts best, the ε₂ of the transitions between bands is already over 1 at 0.3 eV, the lowest energy that is looked at, so no onset is given. A clear window, in which it stays under 1 just above the plasmon, is looked for only where the plasmon lies under 5 eV.", "The absorption of a small sphere of it in water has no strong, clear peak between 0.5 and 5 eV, but rises to 41 μm² per μm³ by 5 eV. The sphere's plasmon needs ε₁ near −3.5 and a small ε₂.", "From 5.35 eV to 5.99 eV, ε₁ is negative for one polarisation and positive for another, and that is the widest of several such stretches. But to count as hyperbolic it has to be larger in size than ε₂ in both, and no such range is 0.05 eV wide. Within that stretch it comes nearest at 5.72 eV, where ε is −2.4 + 12i along b and 1.7 + 10i nearly perpendicular to the bc plane."]}, "run_times": {"this_property": ["r²SCAN single point with independent-particle optics (8 atoms, 490 k-points, 245-point k-mesh for the optics, 128 bands, k·p interpolation between the k-points): 67 s on 4 vCPUs (AMD EPYC)."]}}